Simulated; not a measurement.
{"formula": "DyAlO3", "space_group": "Pnma", "property": "surface energy and band edges", "of": {"face": "(1 0 0)", "termination": "2 O, with Dy at 0.82 Å beneath it as cut"}, "method": {"name": "r²SCAN on a slab, with HSE06 for the band edges that are marked so", "program": "our DFT code", "known_error": "In our tests on ten faces, ionisation energies were on average 0.4 eV off in HSE06 and 0.8 in r²SCAN, and up to 1.1 and 1.7 too low (MgO), and seven faces' affinities 0.3 and 0.4 eV off on average, and up to 0.9 and 1.2; the surface energy is untested."}, "notes": ["The band edges are the crystal's own, and leave out the face's states in the gap.", "The cut breaks 15.7 Dy–O (2.32 to 2.45 Å) and 10.5 Al–O (1.92 Å) bonds per nm², for the two new faces together.", "The band edges leave out the 4f levels of Dy, which may really lie in the gap and set the ionisation energy or the affinity.", "The slab is bare and stoichiometric. A learned potential (PET-OMat) chose its cut and starting positions, from which r²SCAN relaxed it, with its middle held. A reconstruction may have been missed.", "The remaining notes are on the crystal's structure and ground state.", "Dy is calculated as trivalent, with its 4f electrons held in the core, so their moment and levels are left out. Its PAW file is pslibrary's, regenerated with an added f projector that was set by agreement with VASP.", "The gap in r²SCAN is usually too narrow, but the 4f levels that are left out, above all Pr's and Tb's, can really lie inside a wide gap, and make the real one narrower still."], "caution": "Some of these results are doubtful; see the notes after them.", "values": {"surface_energy_J_per_m2": 1.76, "ionisation_energy_eV": 7.11, "electron_affinity_eV": 0.72, "ionisation_energy_hse06_eV": 7.83, "electron_affinity_hse06_eV": 0.37, "gap_at_face_eV": 4.08, "filled_surface_states_above_valence_top_eV": 0.53, "empty_surface_states_below_conduction_bottom_eV": 1.78, "tensile_surface_stress_averaged_over_directions_N_per_m": 1.6, "outer_atoms_move_out_from_slab_middle_A": {"O": -0.19}}, "structure": {"cell": {"a": 5.319, "b": 7.371, "c": 5.171}, "sites": [["Dy", "4c", 0.0531, 0.25, 0.4874], ["Al", "4a", 0, 0, 0], ["O", "4c", 0.4786, 0.25, 0.5844], ["O", "8d", 0.207, 0.5446, 0.7069]], "relaxed_in": "r²SCAN", "starting_structure": "a calculated one from the Materials Project", "slab": {"atoms": 60, "thickness_A": 16.0, "surface_cell": {"a": 5.17, "b": 7.37, "gamma": 90.0}}}, "ground_state": {"method": "r²SCAN", "program": "our DFT code", "energy_above_hull_meV_per_atom": 0, "magnetic_order_without_4f_moments": "none"}, "notes_on_the_results": {"notes": ["The gap is wider than any in our tests, so the band edges may be off by more than in those.", "The remaining notes are on the crystal's structure and ground state.", "Learned potentials relaxed some other structures of this formula and put them higher, and DFT didn't calculate them, so one may still be lower."]}, "run_times": {"this_property": ["The learned potential PET-OMat, first guess at the structure, which DFT may not use (20 atoms): 10 s on 4 vCPUs (AMD EPYC).", "The learned potential PET-OMat, screening and relaxations of candidate slabs, 5 runs (at most 128 atoms): from 70 s (1 face) to 5.1 min (12 faces) on 16 vCPUs, summing to 14 min.", "Our DFT code, r²SCAN relaxation in a fixed cell, 6 runs (cell with vacuum): from 20 s (40 atoms, 12 k-points, 5 steps) to 43 s (100 atoms, 8 k-points, 5 steps) on 16 vCPUs (AMD EPYC), summing to 2.7 min.", "Our DFT code, r²SCAN single point, 8 runs: from 10 s (20 atoms, 60 k-points) to 43 s (40 atoms, 12 k-points, cell with vacuum) on 4 vCPUs (AMD EPYC), summing to 3.0 min.", "Our DFT code, r²SCAN single point, 8 runs: from 15 s (60 atoms, 6 k-points, cell with vacuum) to 3.0 min (60 atoms, 121 k-points, cell with vacuum) on 16 vCPUs (AMD EPYC), summing to 5.5 min.", "Our DFT code, r²SCAN single point with band energies, 3 runs (12 k-points, cell with vacuum): from 39 s (60 atoms, bands at 22 k-points) to 89 s (100 atoms, bands at 18 k-points) on 16 vCPUs (AMD EPYC), summing to 3.0 min.", "Our DFT code, r²SCAN single point with band energies, 2 runs (20 atoms, bands at 1 k-point): 8 s (24 k-points) and 8 s (32 k-points) on 4 vCPUs (AMD EPYC).", "Our DFT code, HSE06 single point with band energies (20 atoms, 24 k-points, bands at 4 k-points): 61 s on 16 vCPUs (AMD EPYC).", "Our DFT code, HSE06 single point, 3 runs (6 k-points, cell with vacuum): from 3.4 min (40 atoms) to 25 min (60 atoms) on 16 vCPUs (AMD EPYC), summing to 33 min.", "Together these used 16 vCPU-hours.", "These runs were for 4 cuts of its faces together."]}}